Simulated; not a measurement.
{"formula": "SrYF5", "space_group": "C2/c", "property": "point defect", "of": {"defect": "Sr on Y's site"}, "method": {"name": "DD-RSH-CAM supercell at one k-point, with the atoms held where r²SCAN left them after a search in PBEsol, and corrected for its size", "program": "VASP 6.6.1, with our DFT code for the band gap and the permittivities, and pydefect 0.10.1 for the correction"}, "notes": ["Charges from +1 to −1 were calculated, in a supercell of 56 atoms whose images lie 9.8 Å apart. There, at one mean-value k-point, away from Γ, VASP relaxed twelve defect structures with PBEsol, and then, with r²SCAN, the best at each charge that the defect held. A relaxation stops, often at its first step in the second functional, once it is predicted to gain under 4 meV more in the first or 8 meV in the second, and that gain is counted. One that runs out of steps may have up to 50 meV left. The size correction (after Kumagai and Oba) uses a static permittivity of 8 to 32 by axis.", "Each charge's spin was chosen at a k-point that splits degenerate levels, and in PBEsol unless another came close there, so a higher one may be the true one. Only the nearest neighbours are listed, so longer bonds may be left out.", "In our tests on seven alkali halides, DD-RSH-CAM's gap was within 0.45 eV of the measured one in five, and 0.8 and 1.3 eV too wide in the two fluorides. So this gap may be too wide, and levels may lie nearer one edge or both than is given.", "The remaining notes are on the crystal's structure and ground state.", "The gap of a halide in r²SCAN is typically 25 to 35% too narrow, by our tests."], "caution": "Some of these results are doubtful; see the notes after them.", "structure": {"cell": {"a": 4.289, "b": 15.66, "c": 5.673, "beta": 93.2}, "sites": [["Sr", "4e", 0, 0.1766, 0.25], ["Y", "4e", 0, 0.4239, 0.25], ["F", "4e", 0, 0.8757, 0.25], ["F", "8f", 0.0081, 0.3106, 0.0007], ["F", "8f", 0.2354, 0.4617, 0.6028]], "relaxed_in": "r²SCAN", "starting_structure": "a calculated one, made by putting other elements into a structure from the Materials Project or the Crystallography Open Database and relaxing it with the learned potential PET-OMat"}, "values": {"host_band_gap_eV": 13.18, "stable_charges": null, "transition_levels": [{"charges": "+1/-1", "above_valence_band_eV": null, "below_conduction_band_eV": null}]}, "ground_state": {"method": "r²SCAN", "program": "our DFT code", "energy_above_hull_meV_per_atom": 16, "magnetic_order": "none"}, "notes_on_the_results": {"notes": ["VASP then ran DD-RSH-CAM on three of the defect's structures and on the perfect cell, with the atoms held. Those are the states that were stable in r²SCAN or might become so, and the hybrid hasn't tested any other charge. The valence-band top is the perfect cell's highest level, moved by r²SCAN's step from its k-point to the true top, and the gap of 13.2 eV is DD-RSH-CAM's by our DFT code. DD-RSH-CAM's share of exact exchange falls from 100% at short range to 42% at long range, which is the inverse of the crystal's electronic permittivity, and is half way between at 0.3 Å.", "The study in r²SCAN has these doubts. At a charge of +1, but for the move of the valence-band top to HSE06's, holes are bound hardly more deeply than in the perfect crystal, if at all, and may lie on the host. So that charge isn't counted. Whether a charge more positive than −1 is stable isn't known, since that turns on an energy that this method can't give. The hybrid ran only on its structures, so a level beside a charge of +1 isn't settled here either.", "As the Fermi level rises through the gap, the defect's charge seems to go from +1 to −1. (+1/−1) isn't settled, and came out 3.34 eV above the valence-band top and 9.84 eV below the conduction-band bottom. It takes more than one electron at once, but there the charge 0 lies 0.10 eV higher, so near that a negative U isn't shown.", "Counting from the valence-band top, the study from r²SCAN's energies, in HSE06's gap of 9.5 eV, has (+1/−1) at 1.09 eV. That puts (+1/−1) 8.39 eV below HSE06's conduction-band bottom. Not all of that study's levels are settled.", "At a charge of −1, it has 8 F at 2.40 to 2.45 Å, where Y had 8 F at 2.24 to 2.27 Å. At a charge of +1, with two unpaired electrons and 84% of the atoms' spin on three F, it has 8 F at 2.36 to 2.63 Å, where Y had 8 F at 2.24 to 2.27 Å, and one F atom has moved 1.5 Å off its site.", "At a charge of +1, DD-RSH-CAM leaves a force of 0.9 eV/Å, net of any in the perfect cell, on an atom, so that state might gain up to some tenths of an eV by relaxing."], "on_the_method": {"known_error": "This sort of defect wasn't checked systematically, but donors' levels deeper than 0.1 eV were 0.4 eV from measured ones on average, and anion vacancies' 0.2 eV."}}, "run_times": {"this_property": ["Our DFT code, r²SCAN DFPT permittivity and Born charges with their ground state (14 atoms, 48 k-points, further k-points of its own for the field's response): 10 s on 16 vCPUs (AMD EPYC).", "Our DFT code, RPA@r²SCAN dielectric matrix at one q-point with its ground state (14 atoms, 6 k-points, 793 empty bands, 150 eV screening cutoff): 17 s on 16 vCPUs (AMD EPYC).", "Our DFT code, DD-RSH-CAM single point (14 atoms, 36 k-points): 30 s on 16 vCPUs (AMD EPYC).", "Our DFT code, DD-RSH-CAM's screened stand-in single point with band energies (14 atoms, 36 k-points, bands at 3 k-points): 50 s on 16 vCPUs (AMD EPYC).", "Our DFT code, r²SCAN single point (14 atoms, 48 k-points): 7 s on 4 vCPUs (AMD EPYC).", "Our DFT code, HSE06 single point with band energies (14 atoms, 36 k-points, bands at 3 k-points): 39 s on 16 vCPUs (AMD EPYC).", "Our DFT code, r²SCAN single point with band energies (14 atoms, 108 k-points, bands at 4 k-points): 11 s on 4 vCPUs (AMD EPYC).", "Our DFT code, r²SCAN DFPT Γ-point phonons, permittivity and Born charges with their ground state (14 atoms, 48 k-points, further k-points of its own for the field's response): 29 s on 16 vCPUs (AMD EPYC).", "pydefect, finite-size charge corrections, 13 runs: 2 to 3 s each on 4 vCPUs, summing to 29 s.", "Its runs, timed or not, include those on the perfect crystal, and the semilocal search for the defect's structures."]}}